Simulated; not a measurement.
{"formula": "YPO4", "space_group": "I4_1/amd", "property": "the gap and the moments in a hybrid functional", "method": {"name": "a hybrid functional, starting from the crystal as relaxed in r²SCAN", "program": "dft", "settings": {"hybrid": "r2SCAN0"}, "run_in": "r²SCAN0", "as_run": ["The DFT code calculated the crystal as relaxed in r²SCAN, with no atom moved, in r²SCAN0, which has 25% exact exchange at every range, with the rest of exchange and correlation from r²SCAN."], "in_general": "Bands and any moments are made self-consistent in the hybrid from the ground state's magnetic order, with atoms held and without spin–orbit coupling. The less a crystal screens, the more exact exchange it needs. In our tests against 125 nonmagnetic solids' measured gaps, HSE06 was mostly nearer where PBE0 gave under 5 eV, which averaged 0.5 too wide. PBE0 was nearer above. Beyond 6.5 eV both fell short. The DFT code gives the levels and the moments, and our own scripts find the band edges among them."}, "notes": ["The DFT code calculated the crystal as relaxed in r²SCAN, with no atom moved, in r²SCAN0, which has 25% exact exchange at every range, with the rest of exchange and correlation from r²SCAN."], "values": {"band_gap_by_r²SCAN0_in_eV": 9.03}, "structure": {"origin_choice": 2, "cell": {"a": 6.904, "c": 6.026}, "sites": [["Y", "4a", 0, 0.75, 0.125], ["P", "4b", 0, 0.25, 0.375], ["O", "16h", 0, 0.0754, 0.2157]], "relaxed_in": "r²SCAN", "starting_structure": "a measured one from the Crystallography Open Database"}, "notes_on_the_results": {"notes": ["Band gap (r²SCAN0): 9.03 eV, indirect, from Γ to a point near k = (0.36, 0.36, 0). The least direct gap is 9.23 eV, at Γ. r²SCAN's own gap is 6.59 eV, and its least direct gap is 6.79 eV. Here k is in the reciprocal axes of the conventional cell."]}, "run_times": {"this_calculation": ["r²SCAN0 single point with band energies (12 atoms, 32 k-points, bands at 3 k-points): 12 s on 16 vCPUs (Intel Xeon)."]}}